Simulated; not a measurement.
{"series": "RhCl(PF3)2* + B* → Rh(PF3)2* + BCl*, on the clean faces of conductors", "what_changes": "the face", "about": "These values are gathered from the members' own records, and the series may have further members that aren't given here. A pair of members is compared in the methods that have both. The methods disagree on it if two put it in opposite orders, each by more than any stated margin, and it's otherwise too close to tell if one is within that margin. Signs are counted likewise. A percentage is null where the mean size is within the margin. Agreement between methods doesn't show that they're right.", "quantities": [{"quantity": "the reaction's energy, in eV", "methods_and_checks": ["Plane-wave PAW DFT. rev-vdW-DF2 made the structures and vibrations, from starts that learned potentials proposed, and r²SCAN+rVV10, optB88-vdW and RPBE are single points on those structures. optB88-vdW is close kin to rev-vdW-DF2, so their agreement shows little, and RPBE has no dispersion, so it binds large fragments too weakly. A star marks what is adsorbed. Each fragment is alone in its cell on a clean face, where a film that grows is crowded and rough. Energies are electronic, with no zero-point energy unless they say so. Against 9 binding energies of H, O and small molecules on Ru, Rh and Ir, derived from measurements, the mean absolute error was 0.33 eV (29% of the mean size) in rev-vdW-DF2, 0.49 (43%) in r²SCAN+rVV10, 0.33 (29%) in optB88-vdW and 0.29 (25%) in RPBE. In rev-vdW-DF2, all of them were too strong. RPBE's error is mostly that of NH₃ and two alkanes, which it binds too weakly or not at all. In rev-vdW-DF2, 7 differences between them of over 0.2 eV (0.61 on average) were 25% off, and 100% had the right sign. So rev-vdW-DF2 missed our pass mark (0.2 eV and 25%, with differences under 50% off and 85% right in sign). Trends between faces are barely tested. No measured case had a halogen, a precursor or a large ligand, or was on Mo or a compound. In all 26 whole reactions that were checked against tabulated enthalpies (of metal halides, carbonyls and RuO₄), all four methods put the way from the gaseous precursor to the film too far uphill, by a mean 1.6 to 1.9 eV a molecule (47% to 57% of the mean size). Their spread doesn't show this error, and how it's shared among the steps is unknown."], "members": [{"member": "Rh(100)", "note": "RhCl(PF3)2* is 0.17 eV higher in rev-vdW-DF2 in the lowest pose found with no bond past the usual limit. Rh(PF3)2* has a ligand that touches its Rh only by another atom than the usual P, which is 3.09 Å away. Rh(PF3)2* has a ligand that touches its Rh only by another atom than the usual P, which is 3.09 Å away.", "rev-vdW-DF2": 0.35, "r²SCAN+rVV10": 0.41, "optB88-vdW": 0.37, "RPBE": 0.4}, {"member": "Rh(111)", "rev-vdW-DF2": -0.3, "r²SCAN+rVV10": -0.02, "optB88-vdW": -0.35, "RPBE": -0.88}, {"member": "Rh(211)", "note": "RhCl(PF3)2* is 0.16 eV higher in rev-vdW-DF2 in the lowest pose found with no bond past the usual limit.", "rev-vdW-DF2": -0.02, "r²SCAN+rVV10": 0.15, "optB88-vdW": -0.09, "RPBE": -0.24}], "agreement": {"margin": 0.05, "all methods but RPBE": {"on_each_member's_sign": {"agree": 1, "disagree": 1, "too_close_to_tell": 1}, "on_each_pair's_order": {"agree": 3, "disagree": 0}}, "all methods": {"on_each_member's_sign": {"agree": 1, "disagree": 1, "too_close_to_tell": 1}, "on_each_pair's_order": {"agree": 3, "disagree": 0}}, "r²SCAN+rVV10 against rev-vdW-DF2": {"on_each_member's_sign": {"agree": 1, "disagree": 0, "too_close_to_tell": 2}, "on_each_pair's_order": {"agree": 3, "disagree": 0}, "mean_difference": 0.17, "mean_absolute_difference_as_percent_of_the_mean_size": 76.1, "mean_absolute_difference_in_changes_between_members_as_percent_of_their_mean_size": 33.8}, "optB88-vdW against rev-vdW-DF2": {"on_each_member's_sign": {"agree": 2, "disagree": 0, "too_close_to_tell": 1}, "on_each_pair's_order": {"agree": 3, "disagree": 0}, "mean_difference": -0.0333, "mean_absolute_difference_as_percent_of_the_mean_size": 20.9, "mean_absolute_difference_in_changes_between_members_as_percent_of_their_mean_size": 13.8}, "RPBE against rev-vdW-DF2": {"on_each_member's_sign": {"agree": 2, "disagree": 0, "too_close_to_tell": 1}, "on_each_pair's_order": {"agree": 3, "disagree": 0}, "mean_difference": -0.25, "mean_absolute_difference_as_percent_of_the_mean_size": 126.9, "mean_absolute_difference_in_changes_between_members_as_percent_of_their_mean_size": 96.9}}}, {"quantity": "the barrier, as the rise from the reactants to the highest of them, the top and the products, in eV", "methods_and_checks": ["Plane-wave PAW DFT. rev-vdW-DF2 made the structures and vibrations, from starts that learned potentials proposed, and r²SCAN+rVV10, optB88-vdW and RPBE are single points on those structures. optB88-vdW is close kin to rev-vdW-DF2, so their agreement shows little, and RPBE has no dispersion, so it binds large fragments too weakly. A star marks what is adsorbed. Each fragment is alone in its cell on a clean face, where a film that grows is crowded and rough. Energies are electronic, with no zero-point energy unless they say so. Against 15 barriers of small molecules on Ru, Rh, Ir and NiAl, derived from measurements (three are those of functionals that match molecular beams, one of them RPBE), the mean absolute error was 0.41 eV (46% of the mean size) in rev-vdW-DF2, 0.50 (55%) in r²SCAN+rVV10, 0.35 (39%) in optB88-vdW and 0.16 (18%) in RPBE. On average rev-vdW-DF2 put the 7 from the gas 0.56 eV (77%) too low, the 5 splittings on the surface 0.29 eV (31%) too low and the 3 recombinations 0.28 eV (22%) too high. In rev-vdW-DF2, 29 differences between them of over 0.2 eV (0.87 on average) were 58% off, and 86% had the right sign. So rev-vdW-DF2 missed our pass mark (0.2 eV and 25%, with differences under 50% off and 85% right in sign). RPBE met it. Trends between faces are barely tested. No measured case had a halogen, a precursor or a large ligand, or was on Mo or a silicide. In all 26 whole reactions that were checked against tabulated enthalpies (of metal halides, carbonyls and RuO₄), all four methods put the way from the gaseous precursor to the film too far uphill, by a mean 1.6 to 1.9 eV a molecule (47% to 57% of the mean size). Their spread doesn't show this error, and how it's shared among the steps is unknown."], "members": [{"member": "Rh(100)", "note": "RhCl(PF3)2* is 0.17 eV higher in rev-vdW-DF2 in the lowest pose found with no bond past the usual limit. Rh(PF3)2* has a ligand that touches its Rh only by another atom than the usual P, which is 3.09 Å away. Rh(PF3)2* has a ligand that touches its Rh only by another atom than the usual P, which is 3.09 Å away. ", "r²SCAN+rVV10": 1.17, "optB88-vdW": 0.91, "RPBE": 0.75}, {"member": "Rh(111)", "rev-vdW-DF2": 0.4, "r²SCAN+rVV10": 0.63, "optB88-vdW": 0.38, "RPBE": 0.22}, {"member": "Rh(211)", "note": "RhCl(PF3)2* is 0.16 eV higher in rev-vdW-DF2 in the lowest pose found with no bond past the usual limit. ", "rev-vdW-DF2": 1.43, "r²SCAN+rVV10": 1.63, "optB88-vdW": 1.32, "RPBE": 1.4}]}]}